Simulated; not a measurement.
{"formula": "Ba6RhAu", "space_group": "C2/m", "property": "Bader charges", "method": {"name": "r²SCAN+rVV10, with Bader's analysis of the density", "program": "our DFT code", "known_error": "In our tests on over 100 crystals, our DFT code's and VASP's mean charges of an element differed by 0.01 e in the median, and by about 0.3 e at most, in perchlorates, where our DFT code's match a calculation with all the electrons."}, "notes": ["Sites are numbered by element in the order of the structure's list, and are given only where an element's atoms differ by 0.05 e or more.", "A Bader charge is not an oxidation state: in a salt it's usually smaller, and in an alloy it also counts how the atoms share the space.", "Our own script averages the atoms' charges, and gives any maximum of the density on a bond between two like atoms of a non-metal or metalloid to those atoms.", "Electrons between the atoms, as in an electride, count as an atom's unless the density has a maximum there.", "The values leave out spin–orbit coupling."], "structure": {"cell": {"a": 7.833, "b": 13.593, "c": 7.807, "beta": 107.62}, "sites": [["Ba", "4i", 0.2477, 0, 0.7659], ["Ba", "8j", 0.2305, 0.1569, 0.2427], ["Rh", "2a", 0, 0, 0], ["Au", "2d", 0, 0.5, 0.5]], "relaxed_in": "r²SCAN+rVV10", "starting_structure": "a calculated one from the Open Quantum Materials Database"}, "values": {"mean_charges_e": {"Ba": 0.6, "Rh": -1.97, "Au": -1.64}, "charges_of_unlike_sites_e": {"Ba1": 0.42, "Ba2": 0.69}, "mean_basin_volumes_Å3": {"Ba": 50.7, "Rh": 43.5, "Au": 48.7}}, "ground_state": {"method": "r²SCAN+rVV10", "program": "our DFT code", "energy_above_hull_meV_per_atom": 4, "magnetic_order": "none"}, "run_times": {"this_property": ["Our DFT code, r²SCAN+rVV10 single point with Bader charges (8 atoms, 294 k-points): 22 s on 16 vCPUs (Intel Xeon)."]}}